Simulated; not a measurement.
{"formula": "GaTi4S8", "space_group": "F-43m", "property": "magnetic moments under pressure", "method": {"name": "r²SCAN, from cells of slightly less and more volume with the shape and atoms relaxed, at 0 K", "program": "dft", "known_error": "In our tests of r²SCAN on three strongly magnetic metals, the net moment's fall with pressure was within 12% of the measured one in two of them, but three times too small in YFe₂, and in 29 crystals whose d ln m/d ln V was 1 or more, another meta-GGA found no magnetic order in half, and typically differed by a factor of two in the rest."}, "notes": ["The remaining notes are on the crystal's structure and ground state.", "Without a U, r²SCAN can turn an insulating sulfide or selenide with moments into a metal, as r²SCAN did GaV₄S₈ in our tests, though most such metals had no gap in HSE06 either.", "r²SCAN can give a metal moments that are too large, or that the real one lacks, and can choose the wrong order."], "structure": {"cell": {"a": 9.998}, "sites": [["Ga", "4a", 0, 0, 0], ["Ti", "16e", 0.3873, 0.3873, 0.3873], ["S", "16e", 0.1324, 0.1324, 0.1324], ["S", "16e", 0.6241, 0.6241, 0.6241]], "relaxed_in": "r²SCAN", "starting_structure": "a calculated one from the Materials Project"}, "values": {"log_moment_slope_with_log_volume": 1.36, "hydrostatic_bulk_modulus_GPa": 69.7}, "ground_state": {"method": "r²SCAN", "program": "dft", "energy_above_hull_meV_per_atom": 0, "magnetic_order": "antiferromagnetic"}, "notes_on_the_results": {"notes": ["With 2% less and more volume (steps of 0.02 in ln V), and the shape and atoms relaxed, in the same magnetic order, the pressure changes by +1.45 and −1.33 GPa, which is a bulk modulus of 69.7 GPa.", "The integral of the spin density's size, which is 0.22 μB per atom, changes by −2.92% when squeezed and by +2.51% when stretched, so d ln m/d ln V is 1.36."]}, "run_times": {"this_property": ["r²SCAN relaxation in a fixed cell, 5 runs (26 atoms, 245 k-points, spin-polarised): from 2.4 min (2 steps) to 5.0 min (5 steps) on 16 vCPUs (AMD EPYC), summing to 19 min."]}}